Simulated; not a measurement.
{"formula": "Y5Sn", "space_group": "Cmmm", "property": "orbital make-up of the electronic states", "method": {"name": "r²SCAN, with Löwdin's projections of the states", "program": "our DFT code", "known_error": "In our tests on 61 crystals, our DFT code and VASP agreed within 0.05 eV on a centre and 1 point on a share nine times in ten, but another choice of orbitals often changes a share by 10 to 60% of itself, and typically moves a centre by 0.1 eV, or by 0.3 for an early metal's d and 0.7 for a metal's p."}, "notes": ["Our DFT code projects the states on free atoms' orbitals, made orthogonal by Löwdin's method, and our own script averages over energy, so counts and shares are approximate.", "A shell's centre is the mean energy of the middle 80% of its filled states, over all its element's atoms, and its marks are the means around their 10% and 90% points. Its count includes its share of the bonds, so a formally empty shell has one too.", "Energies are from the Fermi level, and states are counted down to −17 eV. A shell may have gaps between its marks, so its centre is a mean and needn't be a level. Weight in a distant band can pull a mark far out, and the centre too.", "Densities of states are of both spins, and are converged to about 5%, except beside narrow peaks and in dips. Those at the Fermi level are averaged over about 0.1 eV, so beside a steep edge they take in its tail.", "The rest of the states lies in shells that aren't named, such as most elements' outer s, or in no orbital, as between the atoms. Most metals' empty p shells aren't projected on, so their neighbours' counts and shares take in part of that weight.", "The d shell of Y is wide enough to take in part of the neighbours' states, so its weight in the filled states and at the Fermi level can be too high.", "These states are calculated without spin–orbit coupling, which would split Sn 5p."], "caution": "The crystal's structure or ground state is in some doubt; see the notes after the results.", "structure": {"cell": {"a": 4.865, "b": 15.28, "c": 4.894}, "sites": [["Y", "2a", 0, 0, 0], ["Y", "4i", 0, 0.335, 0], ["Y", "4j", 0, 0.1578, 0.5], ["Sn", "2c", 0.5, 0, 0.5]], "relaxed_in": "r²SCAN", "starting_structure": "a calculated one from the Alexandria database"}, "values": {"filled_shells": {"Y 4d": {"electrons_per_atom": 2.1, "centre_eV": -1.14, "lower_mark_eV": -3.0, "upper_mark_eV": -0.2}, "Sn 5s": {"electrons_per_atom": 1.4, "centre_eV": -7.55, "lower_mark_eV": -7.9, "upper_mark_eV": -6.2}, "Sn 5p": {"electrons_per_atom": 3.2, "centre_eV": -2.31, "lower_mark_eV": -3.6, "upper_mark_eV": -1.1}}, "states_at_the_fermi_level_per_eV_per_atom": 0.97, "mean_states_per_eV_per_atom_in_ranges_from_the_fermi_level": {"−1.5 to 0 eV": 0.95, "−0.3 to 0 eV": 0.92, "0 to 0.3 eV": 1.12, "0 to 1.5 eV": 1.2}, "shares_at_the_fermi_level_percent": {"Y 4d": 85, "Sn 5p": 3, "the rest": 12}, "states_at_the_fermi_level_per_eV_per_atom_of_its_element": {"Y 4d": 0.98, "Sn 5s": 0.017, "Sn 5p": 0.17}}, "ground_state": {"method": "r²SCAN", "program": "our DFT code", "energy_above_hull_meV_per_atom": 114, "magnetic_order": "antiferromagnetic", "kind_of_order_is_decided_in_this_method": false}, "notes_on_the_results": {"notes": ["Within 1.5 eV of the Fermi level the density of states, per eV and atom and averaged over about 0.1 eV, is highest (1.43) at +0.75 eV. Within 1.5 eV of the Fermi level it is lowest (0.71) at −0.95 eV.", "The remaining notes are on the crystal's structure and ground state.", "The magnetic order is undecided, since the lowest states are too close to rank with confidence. DFT often gives a metal weak moments that the real one lacks, so this one's may not be real."]}, "run_times": {"this_property": ["Our DFT code, r²SCAN single point with density of states (12 atoms, 147 k-points, 980-point k-mesh for the density of states, spin-polarised): 83 s on 16 vCPUs (AMD EPYC)."]}}